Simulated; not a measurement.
{"property": "adsorption energy", "adsorbate": "OH", "adsorbate_name": "hydroxyl radical", "adsorbate_formula": "HO", "surface": "TiN(111), with a full layer of O in the places of the next N", "series": ["Adsorption of OHx on TiN(111), with a full layer of O in the places of the next N, changing the number of H", "Adsorption of the radicals CH3, NH2, OH and F on TiN(111), with a full layer of O in the places of the next N, changing the element", "Adsorption of OH on TiN(111), changing how the surface is ended"], "definition": "The energy of the slab with one adsorbate, less those of the relaxed clean slab and the free adsorbate, so that a negative one means binding. It has no zero-point, thermal or spin–orbit term.", "method": "Plane-wave PAW DFT, with a dipole correction and Gaussian smearing of 0.2 eV, extrapolated to none. r²SCAN+rVV10 relaxed the slabs at a cutoff of 570 eV with a shifted 2×2 mesh, and their energies are single points with a shifted 3×3 mesh. rev-vdW-DF2, vdW-DF2 and RPBE each relaxed the lowest structure and its references again, with no search of its own (so a looser form may be lower in it) and with the slab scaled to its own lattice, at 510 eV (570 for vdW-DF2). The free adsorbate is in a box, at Γ with 0.01 eV of smearing. The DFT code's cutoffs are the middle of a smooth edge, and its single points have its search for lower electronic states. The slab's runs have no spin, and that with the adsorbate was tested for a magnetic state.", "slab": "The slab was cut from the bulk crystal, with 7 atomic layers, of which 4 are Ti. The lowest 3 are held at the bulk's places. A held layer of O covers its back. Its cell has 48 Ti, 36 N and 24 O, and one adsorbate on one side, which is 1.08 per nm².", "search": "The learned potential PET-MAD with D3 and another learned potential proposed poses from 208 starts and 24 further moves. DFT took a few steps in 9 trials, and went on to relax 3. The search was for the whole molecule, and didn't look for its reactions, whose products may lie much lower. Starts were put in contact, so a barrier may lie between the gas and a structure here.", "known_errors": "This sort of face wasn't checked against measurements. On others r²SCAN+rVV10 mostly bound small adsorbates too strongly, with mean errors of 23% for atoms, radicals and CO on bare metals, 31% for other molecules there and 41% on bare conducting compounds. Against the RPA on its own structures, on Cu, Ru, Mo and TiN, r²SCAN+rVV10 bound molecules more strongly by 0.42 eV on average (44%, in 38 cases), and atoms and radicals by 0.45 eV (12%, in 17). rev-vdW-DF2 did so by 21% and 13%. In 70 random cases, two searches that were at least as thorough as this one differed by over 0.05 eV in five (by up to 1.2 eV, or about 50%), and in a sixth only one of them found a minimum with the molecule whole. So a lower structure is missed in a few per cent or more. In 25 cases, 1.3 to 2 times the area moved the energy by 0.02 eV on average (1%), and 0.19 at most. On ten metallic faces two more held layers moved CO's and O's energies by 0.06 eV on average (2%), and by 0.13 at most.", "notes": ["The full, ordered layer is an idealised ending."], "adsorption_energy_eV": {"r²SCAN+rVV10": -3.87, "rev-vdW-DF2": -3.87, "vdW-DF2": -4.42, "RPBE": -3.78}, "agreement": "The 4 functionals agree on the sign. They span 0.64 eV, or 17% of r²SCAN+rVV10's value.", "in_r²SCAN+rVV10": {"geometry": {"about": "A bond here is a distance within 0.4 Å of the sum of two covalent radii, or 0.3 Å with H.", "binding": "Its O is bonded to 1 Ti of the surface. Within the slab 3 Ti–N bonds opened.", "bonds_to_the_surface": {"adsorbate O to surface Ti (which had 3 N and 3 O among its neighbours)": {"ang": [1.78], "bond_index_ICOBI": [1.11]}}, "height_of_its_lowest_O_over_the_outermost_O_ang": 2.51, "its_most_changed_bonds_free_and_adsorbed_ang": {"O–H": [[0.973, 0.96]]}, "largest_move_in_the_slab_but_for_H_ang": {"Ti": 1.68}, "shortest_distance_to_its_periodic_images_ang": 9.68}, "parts_of_the_energy_eV": {"straining_the_slab": 1.67, "straining_the_adsorbate": 0.01, "joining_the_two_in_those_shapes": -5.55}, "rVV10's_term_within_the_whole_eV": 0.03, "bader_charges_e": {"net_on_the_adsorbate's_atoms": -0.53, "at_its_closest_bonds_before_and_after": {"adsorbate O": [-0.56, -1.14], "surface Ti (which had 3 N and 3 O among its neighbours)": [2.09, 2.28]}}, "dipole_of_the_free_adsorbate_debye": 1.64, "work_function_clean_and_covered_eV": [5.64, 4.86], "d_band_centre_of_the_clean_site_from_the_fermi_level_eV": {"Ti": 0.69}, "moments_muB": {"free_adsorbate": 1.0, "clean_slab": 0.0, "slab_with_the_adsorbate": 0.0, "of_which_on_the_adsorbate_by_hirshfeld": 0.0}, "vibrations": {"about": "Harmonic and unscaled. The slab is fixed but for atoms bonded to the adsorbate (unless 6.5 or more times as heavy as their partner), so some modes are partly the slab's. The zero-point change is with all of it fixed. The adsorbed list has only modes with over 12% of their kinetic energy on the adsorbate. Modes against the surface are rough, and those under 100 cm⁻¹ aren't listed.", "free_per_cm": [3716], "adsorbed_per_cm": [3863, 786, 418, 380, 233, 133, 124], "change_of_zero_point_energy_on_adsorption_eV": 0.1}, "structure": {"about": "In Å, from the slab's nearest atom, with z along the outward normal.", "cell_ang": [[10.347, 0.0, 0.0], [-5.174, 8.961, 0.0], [0.0, 0.0, 26.0]], "adsorbate": ["O 0.00 -0.01 1.78", "H -0.33 0.59 2.45"], "nearest_atoms_of_the_slab": ["Ti 0.00 0.00 0.00", "O -0.86 1.49 -0.62", "O 1.74 -0.01 -0.63", "O -0.86 -1.51 -0.63", "O -3.44 -0.01 -0.75", "O 1.73 2.98 -0.75", "O 1.73 -3.00 -0.75", "Ti 2.54 -1.48 -1.76", "Ti -2.54 -1.46 -1.76", "Ti 0.02 -2.94 -1.76", "N 0.90 -1.55 -2.97", "N 0.90 1.53 -2.97", "N -1.78 -0.01 -2.97"]}}, "as_the_other_functionals_relaxed_it": {"rev-vdW-DF2": {"lattice_longer_by_percent": 0.1, "bond_from_its_O_to_Ti_ang": 1.79}, "vdW-DF2": {"lattice_longer_by_percent": 2.5, "bond_from_its_O_to_Ti_ang": 1.82}, "RPBE": {"lattice_longer_by_percent": 1.2, "bond_from_its_O_to_Ti_ang": 1.81}}, "orbital_levels_from_the_vacuum_eV": {"about": "An empty level within 1.2 eV of the vacuum is left out.", "r²SCAN+rVV10": {"free_adsorbate": {"highest_filled": -7.69, "lowest_empty": -5.34}}}, "runs_below": "They are those on the slab with its adsorbate, and any that ran out of memory. The references' had like inputs, and are left out with their warnings. The first steps were stopped after six on purpose, which the DFT code can call a failure.", "run_times": ["relaxations with a learned potential, and not DFT (110 atoms): 14 s on one shared H100.", "search for poses with the learned potential PET-MAD-S 1.6.0 and D3 (110 atoms): 816 s on 16 vCPUs (AMD EPYC).", "r²SCAN+rVV10 first steps from several poses in the DFT code, 3 runs (110 atoms): 170 to 1,480 s each on 8 vCPUs (AMD EPYC).", "r²SCAN+rVV10 relaxation, 2 runs (110 atoms): 106 to 353 s each on 8 vCPUs (AMD EPYC).", "r²SCAN+rVV10 forces at displaced structures, for vibrations, in the DFT code (110 atoms): 1,096 s on 8 vCPUs (AMD EPYC).", "r²SCAN+rVV10 single point (110 atoms): 976 s on 16 vCPUs (AMD EPYC).", "r²SCAN+rVV10 single point (110 atoms): 381 s on 8 vCPUs (AMD EPYC).", "rev-vdW-DF2 relaxation (110 atoms): 114 s on 8 vCPUs (AMD EPYC).", "rev-vdW-DF2 single point (110 atoms): 103 s on 8 vCPUs (AMD EPYC).", "vdW-DF2 relaxation (110 atoms): 200 s on 8 vCPUs (AMD EPYC).", "vdW-DF2 single point (110 atoms): 165 s on 8 vCPUs (AMD EPYC).", "RPBE relaxation (110 atoms): 173 s on 8 vCPUs (AMD EPYC).", "RPBE single point (110 atoms): 84 s on 8 vCPUs (AMD EPYC)."]}